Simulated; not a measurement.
{"title": "On fluorinated rutile SnO₂(110), with 9.3 F per nm², one Sn atom takes 2 SCH₃ in exchange for the surface's halide", "sort": "ligand exchange", "process": "A model of a step in thermal atomic layer etching. Materials and reagents are varied systematically, so this pair needn't be a known or workable etch.", "surface": "fluorinated rutile SnO₂(110), with 9.3 F per nm². The reacting atom is one of the top Sn atoms, chosen for its bonds to F. It starts with 5 O and 1 F as neighbours, of which 1 F is terminal.", "notation": "Each energy is that of its equation's right side less the left, so it's negative where energy is released. What isn't in square brackets is a gas.", "series": [{"series": "On fluorides and fluorinated surfaces, a metal atom takes 2 SCH₃ in exchange for the surface's halide", "what_changes": "the surface", "here": "fluorinated rutile SnO₂(110), with 9.3 F per nm²"}, {"series": "On fluorinated rutile SnO₂(110), with 9.3 F per nm², one Sn atom takes 2 of an anionic ligand in exchange for the surface's halide", "what_changes": "the ligand", "here": "SCH₃"}, {"series": "On fluorinated rutile SnO₂(110), with 9.3 F per nm², one Sn atom takes one SCH₃ after another", "what_changes": "their number", "here": 2}], "method": {"slab": "The slab was cut from the bulk crystal, with 4 trilayers, of which the lowest 2 are held. Some of the top layer's O were each exchanged for two F, at places that were sought with the learned potential PET-MAD and ranked in r²SCAN+rVV10. Its back has the same ending, which is held too. For this record DFT relaxed all but the 78 held atoms of the slab's 156 (Sn₄₈O₈₄F₂₄), in a periodic cell of 11.71 by 11.71 Å at 70° (1.29 nm²) that is 35 Å high.", "dft": "Plane-wave PAW DFT in our DFT code, with a cutoff of 570 eV (around which the plane waves fade out), the Γ point alone, Gaussian smearing of 0.02 eV and a dipole correction. Each gas is one molecule in a box, at the same cutoff. Structures were converged on r²SCAN+rVV10's own forces, to 0.03 eV/Å unless a doubt says otherwise, by our optimiser, in which a learned potential only chooses the next point. Each energy is then a single point with a search for lower electronic states, magnetic ones included. The values in HSE06-D3(BJ), rev-vdW-DF2, RPBE and ωB97M-V are such single points on r²SCAN+rVV10's structures, and not those methods' own minima or saddles. RPBE has no dispersion term, so can put a state that dispersion binds, as it does a large adsorbed molecule, far too high.", "search": "Each changed surface was searched with the potential PET-MAD-S 1.6, learned from r²SCAN without spin, with D3(BJ) added, in 144 to 768 relaxations from random starts, short hot dynamics, ligands placed anew and hops of anions. Only forms in which every ligand is whole and bonded to the reacting atom, and no other metal atom has moved by over 1.6 Å, were counted. Those counts include a deeper search, from new starts and with more moves of anions, for the surface with 2 SCH₃ on its Sn atom and 2 F fewer and the surface without its Sn atom and 4 F. The vacancy was also searched without the limit on moves, which gained 0.1 eV at most. More starts were then made from these states' forms and their relatives' (with other ligands, or more or fewer, on this slab or a like one), and most were first relaxed and ranked with a second learned potential. Such a start led DFT to the given form of [the surface with 2 SCH₃ on its Sn atom and 2 F fewer]. This record's counts and times leave out that ranking, and the starts that weren't kept. Molecules' shapes and spins were searched with the learned potential OrbMol-v2. DFT relaxed the lowest one or few of each, and its own lowest is given. A lower form may exist."}, "known_errors": ["This sort missed our check against the temperatures at which chlorosilanes and TiCl₄ begin to etch fluoride powders, which tests only an order. Over 17 cases, the energy of an atom's whole removal from one flat face in r²SCAN+rVV10 put 28 of 38 like pairs (74%) in the measured order, where the mark was 75% and chance gives 50%. Those cases rest on seven slabs, and no other ligand or sort of surface was tested.", "A search with twice the effort and another seed led DFT to a form of one of the changed surfaces over 0.1 eV lower in 11 of 46 repeated cases (by up to 1.33 eV). Those repeats were made without any deeper search. On halides, slabs with 1.5 to 2.1 times the atoms changed 12 cases' energies by 0.076 eV on average (2.1% of their mean size), and by at most 0.22. VASP, on the same structures and where it found the same total moments, changed 26 cases' energies by 0.035 eV on average (1.3% of their mean size), and by at most 0.18. A finer k-mesh changed 24 cases' energies by 0.007 eV on average (0.2% of their mean size), and by at most 0.08.", "With two or more ligands on the atom, one search alone can miss a far lower form. ", "Molecules and crystals passed our check of the changes between like cases, against measured or tabulated enthalpies, which include the vibrations that these energies lack. r²SCAN+rVV10's mean errors, with their shares of the enthalpies' mean size, were 0.17 eV (5%) for 19 sublimations of halides, 0.10 eV (9%) for 13 gaseous dimers and adducts, 0.31 eV (33%) for 9 gas reactions that each exchange two to four F for Cl (half of it from InF₃ alone) and 0.33 eV (35%) for 4 reactions that form gaseous acetylacetonates. In the first two groups its values mostly lie above the enthalpies. On r²SCAN+rVV10's structures the four shares were 4, 8, 50 and 52% in HSE06-D3(BJ); 11, 10, 39 and 46% in rev-vdW-DF2; 43, 42, 41 and 53% in RPBE; 4, 5, 35 and 24% in ωB97M-V.", "Energies are electronic ones, extrapolated to no smearing, with no zero-point, thermal or entropy terms and no spin–orbit coupling. They hold for this slab and coverage, and the slab's size wasn't varied for this case.", "These are differences between minima. No barrier was calculated, nor any decomposition of the ligands, and each gas is the one written molecule, though some would condense or form larger ones."], "doubts": ["Binding on this face changes with the number of layers. On the bare slab, split water is bound about 0.1 eV (6%) more weakly than with five or six.", "Some of these results are doubtful; see the notes after them."], "values": [{"quantity": "energy to take up the last ligand from its acid", "definition": "[the surface with 1 SCH₃ on its Sn atom and 1 F fewer] + CH₃SH → [the surface with 2 SCH₃ on its Sn atom and 2 F fewer] + HF", "eV": {"r²SCAN+rVV10": 1.4, "HSE06-D3(BJ)": 1.1, "rev-vdW-DF2": 1.06, "RPBE": 0.94}, "agreement": "The 3 methods with dispersion agree on the sign, and span 0.34 eV, or 24% of r²SCAN+rVV10's value. RPBE, without dispersion, has the same sign as r²SCAN+rVV10."}, {"quantity": "energy for the atom to leave with its ligands", "definition": "[the surface with 2 SCH₃ on its Sn atom and 2 F fewer] → [the surface without its Sn atom and 4 F] + SnF₂(SCH₃)₂", "eV": {"r²SCAN+rVV10": 4.11, "HSE06-D3(BJ)": 4.13, "rev-vdW-DF2": 3.33, "RPBE": 1.15, "ωB97M-V": 4.04}, "agreement": "The 4 methods with dispersion agree on the sign, and span 0.80 eV, or 19% of r²SCAN+rVV10's value. RPBE, without dispersion, has the same sign as r²SCAN+rVV10."}, {"quantity": "energy for the atom to leave as its plain halide", "definition": "[the starting surface] → [the surface without its Sn atom and 4 F] + SnF₄", "eV": {"r²SCAN+rVV10": 5.96, "HSE06-D3(BJ)": 5.73, "rev-vdW-DF2": 4.69, "RPBE": 2.67, "ωB97M-V": 5.98}, "agreement": "The 4 methods with dispersion agree on the sign, and span 1.29 eV, or 22% of r²SCAN+rVV10's value. RPBE, without dispersion, has the same sign as r²SCAN+rVV10."}, {"quantity": "energy of the whole removal from this site", "definition": "[the starting surface] + 2 CH₃SH → [the surface without its Sn atom and 4 F] + SnF₂(SCH₃)₂ + 2 HF", "eV": {"r²SCAN+rVV10": 5.43, "HSE06-D3(BJ)": 4.99, "rev-vdW-DF2": 4.08, "RPBE": 2.22, "ωB97M-V": 5.43}, "agreement": "The 4 methods with dispersion agree on the sign, and span 1.35 eV, or 25% of r²SCAN+rVV10's value. RPBE, without dispersion, has the same sign as r²SCAN+rVV10."}], "notes": ["In the search for the surface with 2 SCH₃ on its Sn atom and 2 F fewer, the learned potential met a form 2.51 eV below the given one, in which a ligand broke up or bonded to another atom than a metal's, and which DFT didn't calculate. That form was passed over, so the state may be metastable.", "With 2 SCH₃, 2 of the surface's own O have changed site. That state's energy includes this, on which the methods can differ much."], "states": {"about": "All of these are r²SCAN+rVV10's, unless a key names another method. An atom's number is its place in the cell, and a bonded neighbour is any atom within about 1.3 times the sum of the covalent radii. A slab's gap and edges are those of the whole thin slab at its k-points, surface states and underside included, so they aren't the material's own. Where a molecule has no bound empty level, its LUMO is a state of its box. The dipole is the whole cell's, and is positive where its positive end is on top. Numbers differ from state to state. Positions are those of the reacting atom, its ligands and their bonded neighbours, or of the atoms around a vacancy, with the vacuum along +z.", "each": [{"state": "the starting surface", "formula": "Sn₄₈O₈₄F₂₄", "bonded_neighbours_Å": {"Sn139": "F151 1.90, O109 2.09, O123 2.09, O131 2.09, O127 2.09, O121 2.09"}, "bonds_that_tie_it_to_the_surface_Å": {"Sn139": [2.09, 2.09, 2.09, 2.09, 2.09]}, "bader_charges_e": {"Sn139": 2.65}, "gap_eV": {"r²SCAN+rVV10": 2.17, "HSE06-D3(BJ)": 3.29}, "band_edges_from_the_vacuum_eV": {"r²SCAN+rVV10": {"highest_filled": -9.93, "lowest_empty": -7.76}, "HSE06-D3(BJ)": {"highest_filled": -10.93, "lowest_empty": -7.64}}, "dipole_e_Å": -0.01, "positions_Å": "O109 7.16 0.92 16.07; O121 9.24 0.74 18.04; O123 6.62 -1.09 18.04; O127 5.08 1.10 18.04; O131 7.70 2.94 18.04; Sn139 7.16 0.92 18.15; F151 7.16 0.92 20.05"}, {"state": "the surface with 1 SCH₃ on its Sn atom and 1 F fewer", "formula": "Sn₄₈CH₃SO₈₄F₂₃", "other_starts_relaxed_by_dft_lie_higher_by_eV": [0.0], "bonded_neighbours_Å": {"Sn139": "O123 2.11, O121 2.12, O131 2.12, O127 2.12, O109 2.13, S156 2.42"}, "bonds_that_tie_it_to_the_surface_Å": {"Sn139": [2.11, 2.12, 2.12, 2.12, 2.13]}, "ligands'_bonds_to_metal_atoms_Å": ["SCH₃: S156–Sn139 2.42"], "rise_from_its_starting_place_Å": 0.1, "bader_charges_e": {"Sn139": 2.36, "S156": -0.28, "sum over the ligands": -0.15}, "gap_eV": {"r²SCAN+rVV10": 0.03, "HSE06-D3(BJ)": 0.14}, "dipole_e_Å": 0.7}, {"state": "the surface with 2 SCH₃ on its Sn atom and 2 F fewer", "formula": "Sn₄₈C₂H₆S₂O₈₄F₂₂", "other_starts_relaxed_by_dft_lie_higher_by_eV": [0.73, 0.85, 0.88, 0.89, 0.89, 0.97], "bonded_neighbours_Å": {"Sn139": "O131 2.06, O121 2.08, O127 2.11, S155 2.36, S160 2.80"}, "bonds_that_tie_it_to_the_surface_Å": {"Sn139": [2.06, 2.08, 2.11]}, "ligands'_bonds_to_metal_atoms_Å": ["SCH₃: S155–Sn139 2.36", "SCH₃: S160–Sn139 2.80, S160–Sn144 2.49"], "rise_from_its_starting_place_Å": 1.38, "bader_charges_e": {"Sn139": 2.07, "S155": -0.3, "S160": -0.39, "sum over the ligands": -0.4}, "gap_eV": {"r²SCAN+rVV10": 1.35, "HSE06-D3(BJ)": 2.1}, "band_edges_from_the_vacuum_eV": {"r²SCAN+rVV10": {"highest_filled": -7.04, "lowest_empty": -5.69}, "HSE06-D3(BJ)": {"highest_filled": -7.63, "lowest_empty": -5.52}}, "dipole_e_Å": 1.49, "positions_Å": "O121 5.40 3.54 19.30; O127 5.11 1.11 18.34; O131 7.67 2.97 18.10; Sn139 6.65 1.89 19.54; Sn144 9.74 2.78 18.10; S155 6.26 1.19 21.76; C156 4.46 1.33 21.91; H157 4.26 1.13 22.97; H158 3.97 0.57 21.31; H159 4.12 2.34 21.67; S160 9.30 2.05 20.43; C161 9.31 3.59 21.40; H162 9.11 3.30 22.43; H163 8.56 4.30 21.06; H164 10.31 4.03 21.31"}, {"state": "CH₃SH", "formula": "CH₄S", "bonded_neighbours_Å": {"H1": "S2 1.34"}, "bader_charges_e": {"H1": -0.06, "S2": 0.02}}, {"state": "HF", "formula": "HF", "bonded_neighbours_Å": {"H1": "F2 0.92"}, "bader_charges_e": {"H1": 0.72, "F2": -0.72}}, {"state": "the surface without its Sn atom and 4 F", "formula": "Sn₄₇O₈₄F₂₀", "other_starts_relaxed_by_dft_lie_higher_by_eV": [0.21, 0.46], "bonded_neighbours_Å": {"O109": "Sn85 1.97, Sn90 1.98", "O121": "Sn135 1.94, Sn143 1.95", "O131": "Sn136 1.94, Sn143 1.95", "O123": "Sn139 1.95, Sn133 1.95", "O127": "Sn139 1.95, Sn134 1.95", "Sn139": "O123 1.95, O127 1.95, O110 2.01, O126 2.16, O129 2.16", "Sn143": "O131 1.95, O121 1.95, O111 2.01, O122 2.11, O132 2.11", "Sn133": "O123 1.95, O128 2.04, O117 2.05, O115 2.06, F144 2.09, F149 2.15"}, "gap_eV": {"r²SCAN+rVV10": 1.68, "HSE06-D3(BJ)": 2.74}, "dipole_e_Å": 1.01, "positions_Å": "O109 7.17 0.92 16.01; O121 9.44 0.78 18.42; O123 6.51 -1.29 18.44; O127 4.86 1.07 18.44; O131 7.81 3.11 18.42; Sn133 7.75 -2.73 18.02; Sn139 4.66 -0.83 18.03; Sn143 9.67 2.67 18.02"}, {"state": "SnF₂(SCH₃)₂", "formula": "SnC₂H₆S₂F₂", "bonded_neighbours_Å": {"Sn1": "F2 1.92, F3 1.92, S9 2.36, S4 2.36"}, "bader_charges_e": {"Sn1": 2.07, "F2": -0.72, "F3": -0.72, "S4": -0.41, "S9": -0.4}, "homo_lumo_gap_eV": {"r²SCAN+rVV10": 3.79, "HSE06-D3(BJ)": 4.66}, "positions_Å": "Sn1 9.03 7.82 9.52; F2 7.91 6.73 8.41; F3 8.13 9.50 9.22; S4 8.69 7.06 11.74; C5 6.89 6.74 11.60; H6 6.62 6.27 12.54; H7 6.34 7.67 11.48; H8 6.68 6.06 10.78; S9 11.19 8.05 8.61; C10 10.72 9.04 7.14; H11 11.66 9.31 6.66; H12 10.12 8.45 6.45; H13 10.19 9.94 7.44"}, {"state": "SnF₄", "formula": "SnF₄", "bonded_neighbours_Å": {"Sn1": "F5 1.88, F4 1.88, F2 1.88, F3 1.88"}, "bader_charges_e": {"Sn1": 2.72, "F5": -0.68}}]}, "notes_on_the_results": {"doubts": ["In the surface with 1 SCH₃ on its Sn atom and 1 F fewer the gap has closed, or nearly, so electrons have probably moved in a way that this functional and cell describe poorly.", "The single point of the surface with 1 SCH₃ on its Sn atom and 1 F fewer has a force of 0.17 eV/Å, where the run that made its structure had 0.01."]}, "run_times": ["r²SCAN+rVV10 relaxation in our DFT code, with the learned potential PET-MAD choosing the steps, 15 runs (151 to 164 atoms): 72 to 703 s each on 16 vCPUs (AMD EPYC, AMD EPYC 9755, Intel Xeon).", "r²SCAN+rVV10 single point in our DFT code, with a search for lower electronic states, 15 runs (151 to 164 atoms): 98 to 593 s each on 16 vCPUs (AMD EPYC, AMD EPYC 9755, Intel Xeon 6975P-C).", "search for low forms with the learned potential PET-MAD and D3(BJ), 7 runs (151 to 164 atoms): 2,139 to 5,797 s each on 16 vCPUs (AMD EPYC, Intel Xeon).", "search for low forms with the learned potential PET-MAD and D3(BJ) (156 atoms): 2,001 s on 32 vCPUs (Intel Xeon).", "rev-vdW-DF2 single point in our DFT code, with a search for lower electronic states, 5 runs (151 to 164 atoms): 67 to 658 s each on 16 vCPUs (AMD EPYC, AMD EPYC 9755, Intel Xeon).", "RPBE single point in our DFT code, with a search for lower electronic states, 5 runs (151 to 164 atoms): 55 to 315 s each on 16 vCPUs (AMD EPYC, AMD EPYC 9755, Intel Xeon).", "HSE06-D3(BJ) single point in our DFT code, with a search for lower electronic states (156 atoms): 15 s on one H200.", "ωB97M-V single point in our DFT code, with a search for lower electronic states (156 atoms): 35 s on one H200.", "HSE06-D3(BJ) single point in our DFT code, with a search for lower electronic states, 2 runs (160 to 164 atoms): 26 to 28 s each on one H100.", "ωB97M-V single point in our DFT code, with a search for lower electronic states (164 atoms): 49 s on one H100.", "search for a molecule's low forms with the learned potential OrbMol-v2, 4 runs (2 to 13 atoms): 11 to 21 s each on 8 vCPUs (AMD EPYC, Intel Xeon).", "r²SCAN+rVV10 relaxation of a molecule in our DFT code, with the learned potential OrbMol-v2 choosing the steps, 4 runs (2 to 13 atoms): 12 to 48 s each on 16 vCPUs (AMD EPYC, Intel Xeon).", "r²SCAN+rVV10 single point of a molecule in our DFT code, with a search for lower electronic states, 4 runs (2 to 13 atoms): 32 to 51 s each on 8 vCPUs (AMD EPYC).", "rev-vdW-DF2 single point of a molecule in our DFT code, with a search for lower electronic states, 4 runs (2 to 13 atoms): 18 to 51 s each on 8 vCPUs (AMD EPYC, AMD EPYC 9755).", "RPBE single point of a molecule in our DFT code, with a search for lower electronic states, 4 runs (2 to 13 atoms): 9 to 29 s each on 8 vCPUs (AMD EPYC, AMD EPYC 9755).", "HSE06-D3(BJ) single point of a molecule in our DFT code, with a search for lower electronic states, 2 runs (2 to 6 atoms): 19 to 25 s each on 8 vCPUs (AMD EPYC).", "ωB97M-V single point of a molecule in our DFT code, with a search for lower electronic states, 2 runs (2 to 6 atoms): 66 to 85 s each on 8 vCPUs (AMD EPYC).", "HSE06-D3(BJ) single point in our DFT code, with a search for lower electronic states, 2 runs (151 atoms): 732 to 964 s each on 16 vCPUs (AMD EPYC, Intel Xeon).", "ωB97M-V single point in our DFT code, with a search for lower electronic states, 2 runs (151 atoms): 1,204 to 1,850 s each on 16 vCPUs (AMD EPYC, Intel Xeon).", "HSE06-D3(BJ) single point of a molecule in our DFT code, with a search for lower electronic states (13 atoms): 11 s on one H100.", "ωB97M-V single point of a molecule in our DFT code, with a search for lower electronic states (13 atoms): 42 s on one H100.", "HSE06-D3(BJ) single point of a molecule in our DFT code, with a search for lower electronic states (5 atoms): 10 s on one H200.", "ωB97M-V single point of a molecule in our DFT code, with a search for lower electronic states (5 atoms): 13 s on one H200."]}